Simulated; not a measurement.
{"formula": "NH4OCN", "space_group": "P4/nmm", "property": "effective masses", "method": {"name": "r²SCAN+rVV10 without spin–orbit coupling or phonons, as the bare bands' conductivity masses, averaged over each edge's carriers at 300 K", "program": "The DFT code and BoltzTraP2 26.3.1"}, "notes": ["A carrier's mass is the harmonic mean over directions.", "The distance to the next band is the least at one k-point, among the states within 0.1 eV of the edge.", "The remaining notes are on the crystal's structure and ground state.", "In a crystal of molecules, the gap in r²SCAN+rVV10 was typically 35 to 45% narrower than by G₀W₀ in our tests."], "caution": "Some of these results are doubtful; see the notes after them.", "values": {"electron_mass_mₑ": 0.6, "electron_masses_by_direction_mₑ": {"in the ab plane": 0.54, "along c": 0.77}, "electron_density_of_states_mass_mₑ": 0.6, "effective_density_of_conduction_states_at_300_K_per_cm3": 1.2e+19, "conduction_bottom_at": "Γ", "distance_to_the_next_conduction_band_eV": 2.3, "hole_mass_mₑ": 5.4, "hole_masses_by_direction_mₑ": {"in the ab plane": 5.0, "along c": 6.4}, "hole_density_of_states_mass_mₑ": 7.9, "effective_density_of_valence_states_at_300_K_per_cm3": 5.6e+20, "valence_top_at": "Z", "distance_to_the_next_valence_band_eV": 0.0}, "structure": {"origin_choice": 2, "cell": {"a": 4.982, "c": 5.537}, "sites": [["C", "2c", 0.25, 0.25, 0.5014], ["H", "8i", 0.25, 0.5808, 0.1081], ["O", "2c", 0.25, 0.25, 0.7175], ["N", "2a", 0.75, 0.25, 0], ["N", "2c", 0.25, 0.25, 0.2851]], "relaxed_in": "r²SCAN+rVV10", "starting_structure": "a calculated one from the Open Quantum Materials Database"}, "ground_state": {"method": "r²SCAN+rVV10", "program": "dft", "energy_above_hull_meV_per_atom": 50, "magnetic_order": "none"}, "notes_on_the_results": {"notes": ["Two bands meet at the valence top, to within 5 meV.", "The remaining notes are on the crystal's structure and ground state.", "Another structure of this formula, a measured one (COD 1566508) in space group P-42_1m, made of separate CH₄ON₂ molecules, lies 48 meV per atom below the crystal."], "on_the_method": {"known_error": "We have no test on crystals of molecules or on bands as narrow as its holes', whose masses depend strongly on the functional, and whose real carriers often hop as small polarons."}}, "run_times": {"this_property": ["r²SCAN+rVV10 single point with band energies (16 atoms, 64 k-points, bands at 48 k-points): 9 s on 4 vCPUs (Intel Xeon).", "r²SCAN+rVV10 single point with band energies, 4 runs (16 atoms, 64 k-points): from 6 s (bands at 123 k-points) to 12 s (bands at 320 k-points) on 16 vCPUs (Intel Xeon), summing to 34 s.", "BoltzTraP2, band interpolation and Boltzmann transport (16 atoms, 5 bands, 382 irreducible k-points): 5 s on 4 vCPUs (Intel Xeon).", "Together these used 10 vCPU-minutes."]}}